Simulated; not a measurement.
{"formula": "Cu2In2TeS3", "space_group": "C2", "property": "relaxed structure and formation energy", "method": {"name": "r²SCAN", "program": "dft", "known_error": "On compounds other than oxides and halides in our tests, it missed measured formation enthalpies by 0.06 eV per atom and volumes by 1.6% on average. Its competing phases and elements may have used any of our builds. Put on one zero, their energies agreed within 0.13 meV per atom in nine of ten, but about one magnetic run in fifty ended in another state."}, "notes": ["A learned potential took the relaxation's first steps, and DFT finished it. No distortion of lower symmetry was looked for, except any that an order of spins or orbitals brings, so the crystal may be unstable against one.", "The values with spin–orbit coupling rest on a further run, with no atom moved. All the others leave it out.", "The hull is built from a list of measured and predicted phases of these elements, in the same method. Most of those were relaxed by a learned potential and then loosely by DFT, which in a few left the potential's cell as it was.", "In our tests the cohesive energies of 22 transition metals missed by 0.4 eV per atom on average, and a compound carries its elements' errors in proportion.", "A label such as S1 counts that element's sites, in the structure's order.", "Our list of phases has no other structure of this formula, so none was compared.", "r²SCAN puts Cu's and Ag's filled d levels too high, so such a compound's gap is typically 0.6 to 1.1 eV too narrow, and can close."], "caution": "Some of these results are doubtful; see the notes after them.", "values": {"formation_energy_eV_per_atom": -0.543, "energy_above_hull_meV_per_atom": 29, "cohesive_energy_eV_per_atom": 3.51, "band_gap_eV": 0.34, "gap_is_direct": true, "least_direct_gap_eV": 0.34, "density_g_per_cm3": 5.18, "volume_Å3_per_atom": 23.24, "magnetic_order": "none", "formation_energy_with_spin_orbit_eV_per_atom": -0.541, "band_gap_with_spin_orbit_eV": 0.32, "least_direct_gap_with_spin_orbit_eV": 0.32, "dimensions_of_bonding": 3, "is_polar": true, "nearest_neighbours_Å": {"Cu–S": 2.31, "In–S": 2.5, "Cu–Te": 2.59}, "neighbours": {"Cu": "3 S (1 at 2.31 and 2 at 2.32 Å) and 1 Te at 2.59 Å [CuS₃Te tetrahedron, angles 99 to 116°]", "In": "3 S (1 at 2.50, 1 at 2.52 and 1 at 2.53 Å) and 1 Te at 2.76 Å [InS₃Te tetrahedron, angles 103 to 114°]", "Te": "2 Cu at 2.59 Å and 2 In at 2.76 Å", "S1": "2 Cu at 2.32 Å and 2 In at 2.50 Å", "S2": "2 Cu at 2.31 and 2.32 Å and 2 In at 2.52 and 2.53 Å"}, "shortest_distances_of_other_pairs_Å": {"Cu–In": 3.7, "Cu–Cu": 3.85, "In–In": 3.97}, "lowest_mixture_of_other_formulas": [{"formula": "CuInS2", "space_group": "I-42d", "share_of_atoms": 0.75, "formation_energy_eV_per_atom": -0.64, "structure_is_from": "the Materials Project"}, {"formula": "CuInTe2", "space_group": "I-42d", "share_of_atoms": 0.25, "formation_energy_eV_per_atom": -0.366, "structure_is_from": "the Materials Project"}], "energy_above_that_mixture_meV_per_atom": 29}, "structure": {"cell": {"a": 12.778, "b": 5.715, "c": 5.678, "beta": 116.22}, "sites": [["Cu", "4c", 0.1382, 0, 0.415], ["In", "4c", 0.1297, 0.4597, 0.8648], ["Te", "2a", 0, 0.7695, 0], ["S", "2b", 0, 0.1974, 0.5], ["S", "4c", 0.2498, 0.7282, 0.7255]], "relaxed_in": "r²SCAN", "before_relaxation": {"source": "a calculated one from the Open Quantum Materials Database", "space_group": "C2", "cell": {"a": 12.865, "b": 5.761, "c": 5.712, "beta": 116.29}, "sites": [["Cu", "4c", 0.1369, 0, 0.4118], ["In", "4c", 0.1305, 0.4596, 0.8641], ["Te", "2a", 0, 0.7684, 0], ["S", "2b", 0, 0.1948, 0.5], ["S", "4c", 0.2496, 0.7295, 0.7225]]}}, "notes_on_the_results": {"notes": ["With a gap as narrow as this crystal's, r²SCAN can put the wrong valley lowest, as it does in Ge.", "Through its 1 Te and 3 S, Cu shares corners with 4 Cu (Cu–S/Te–Cu 112 to 122°) and 8 In. Through its 1 Te and 3 S, In shares corners with 8 Cu and 4 In (In–S/Te–In 100 to 106°).", "The formation energy is relative to fcc Cu, tetragonal In, trigonal Te and orthorhombic S₈.", "No moments survive from a start with parallel spins.", "The band gap is direct, at Γ.", "Spin–orbit coupling changes the gap by at most a third, and on average narrows the direct gaps by under a third of the least one, so the bands are taken not to be inverted by it."]}, "run_times": {"relaxation_and_ground_state": ["The learned potential PET-MAD, first guess at the structure, which DFT may not use (8 atoms): 13 s on 4 vCPUs (Intel Xeon).", "r²SCAN single point, 6 runs (8 atoms): from 7 s (72 k-points, light settings) to 18 s (256 k-points) on 4 vCPUs (AMD EPYC), summing to 67 s.", "r²SCAN relaxation (8 atoms, 96 k-points, 6 steps): 11 s on 16 vCPUs (AMD EPYC).", "r²SCAN single point with band energies (8 atoms, 128 k-points, bands at 172 k-points): 14 s on 16 vCPUs (AMD EPYC).", "r²SCAN single point with band energies (8 atoms, 128 k-points, bands at 5 k-points): 13 s on 4 vCPUs (AMD EPYC).", "r²SCAN+SOC single point with band energies, 2 runs (8 atoms, 72 k-points): 13 s (bands at 11 k-points) and 16 s (with a search for the band edges over many further k-points) on 16 vCPUs (AMD EPYC).", "Together these used 21 vCPU-minutes."]}}